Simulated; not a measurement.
{"formula": "ZrO(SeO4)", "space_group": "C2/c", "property": "relaxed structure and formation energy", "method": {"name": "r²SCAN", "program": "dft", "known_error": "On oxides and halides in our tests, it missed measured formation enthalpies by 0.07 eV per atom and volumes by 1% on average. Its competing phases and elements may have used any of our builds. Put on one zero, their energies agreed within 0.13 meV per atom in nine of ten, but about one magnetic run in fifty ended in another state."}, "notes": ["The hull is built from a list of measured and predicted phases of these elements, in the same method. Most of those were relaxed by a learned potential and then loosely by DFT, which in a few left the potential's cell as it was.", "In our tests the cohesive energies of 22 transition metals missed by 0.4 eV per atom on average, and a compound carries its elements' errors in proportion.", "A label such as O1 counts that element's sites, in the structure's order.", "Our list of phases has no other structure of this formula, so none was compared.", "The gap in r²SCAN is typically 20 to 30% too narrow, by our tests."], "structure": {"cell": {"a": 7.975, "b": 7.741, "c": 7.705, "beta": 119.18}, "sites": [["Zr", "4a", 0, 0, 0], ["Se", "4e", 0, 0.3873, 0.25], ["O", "4e", 0, 0.9393, 0.25], ["O", "8f", -0.0093, 0.2697, 0.067], ["O", "8f", 0.1888, 0.511, 0.3402]], "relaxed_in": "r²SCAN", "before_relaxation": {"source": "a calculated one from the Alexandria database", "space_group": "C2/c", "cell": {"a": 8.017, "b": 8.106, "c": 7.806, "beta": 118.67}, "sites": [["Zr", "4a", 0, 0, 0], ["Se", "4e", 0, 0.3744, 0.25], ["O", "4e", 0, 0.9412, 0.25], ["O", "8f", 0.0028, 0.2611, 0.0713], ["O", "8f", 0.1883, 0.4968, 0.3487]]}}, "values": {"formation_energy_eV_per_atom": -1.889, "energy_above_hull_meV_per_atom": 65, "cohesive_energy_eV_per_atom": 5.09, "band_gap_eV": 3.2, "gap_is_direct": false, "least_direct_gap_eV": 3.21, "density_g_per_cm3": 4.0, "volume_Å3_per_atom": 14.83, "magnetic_order": "none", "dimensions_of_bonding": 3, "is_polar": false, "nearest_neighbours_Å": {"Se–O": 1.63, "Zr–O": 1.98}, "neighbours": {"Zr": "6 O (2 at 1.98, 2 at 2.16 and 2 at 2.17 Å) [ZrO₆ octahedron]", "Se": "4 O (2 at 1.63 and 2 at 1.65 Å) [SeO₄ tetrahedron]", "O1": "2 Zr at 1.98 Å (153° apart)", "O2": "1 Se at 1.65 Å and 1 Zr at 2.16 Å (Se–O–Zr 138°)", "O3": "1 Se at 1.63 Å and 1 Zr at 2.17 Å (Se–O–Zr 142°)"}, "shortest_distances_of_other_pairs_Å": {"Zr–Zr": 3.85}, "lowest_mixture_of_other_formulas": [{"formula": "Zr(SeO3)2", "space_group": "P2_1/c", "share_of_atoms": 0.643, "formation_energy_eV_per_atom": -1.786, "structure_is_by_analogy": true}, {"formula": "ZrO2", "space_group": "P2_1/c", "share_of_atoms": 0.214, "formation_energy_eV_per_atom": -3.742, "structure_is_from": "the Materials Project"}, {"formula": "O2", "space_group": "C2/m", "share_of_atoms": 0.143, "formation_energy_eV_per_atom": -0.028, "structure_is_from": "the Materials Project"}], "energy_above_that_mixture_meV_per_atom": 65}, "notes_on_the_results": {"notes": ["DFT reaches this structure both by itself and after a learned potential has taken the relaxation's first steps. No distortion of lower symmetry was looked for, except any that an order of spins or orbitals brings, so the crystal may be unstable against one.", "Through its 6 O, Zr shares corners with 2 Zr (Zr–O–Zr 153°) and 4 Se. Through its 4 O, Se shares corners with 4 Zr.", "The formation energy is relative to ω-Zr (lower in r²SCAN than its usual form), trigonal Se and O₂ molecules.", "No moments survive from a start with parallel spins.", "The band gap is indirect, from the zone-boundary point k = (0.5, 0.5, 0) to the zone-boundary point k = (0, 1, 0). The least direct gap lies at the zone-boundary point k = (0, 1, 0). Here k is in the reciprocal axes of the conventional cell."]}, "run_times": {"relaxation_and_ground_state": ["The learned potential PET-MAD, first guess at the structure, which DFT may not use (14 atoms): 12 s on 4 vCPUs (AMD EPYC).", "r²SCAN single point, 3 runs (14 atoms): from 15 s (45 k-points, spin-polarised) to 23 s (180 k-points) on 4 vCPUs (AMD EPYC), summing to 53 s.", "r²SCAN relaxation, 2 runs (14 atoms): 19 s (32 k-points, 8 steps) and 20 s (45 k-points, 7 steps) on 4 vCPUs (AMD EPYC).", "r²SCAN single point with band energies (14 atoms, 45 k-points, bands at 108 k-points): 7 s on 16 vCPUs (AMD EPYC).", "r²SCAN single point with band energies, 2 runs (14 atoms, 45 k-points): 12 s (bands at 17 k-points) and 16 s (bands at 56 k-points) on 4 vCPUs (AMD EPYC).", "Together these used 11 vCPU-minutes."]}}